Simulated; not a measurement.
{"formula": "KNa4Cu3F12", "space_group": "Im-3", "property": "magnetic ground state among collinear orders", "method": {"name": "r²SCAN", "program": "dft", "known_error": "On oxides and halides that come out as metals without a U in our tests, it told rightly whether a magnet has a net moment or is an antiferromagnet in 25 of 44, and gave moments to 32 of 38 that have no magnetic order. Its competing phases and elements may have used any of our builds. Put on one zero, their energies agreed within 0.13 meV per atom in nine of ten, but about one magnetic run in fifty ended in another state."}, "notes": ["The moments are spins alone, and a site's is that within a sphere whose radius is about 0.4 of its atom's shortest bond.", "The polarisation is averaged over about 0.1 eV.", "Without a U, r²SCAN can turn an insulating oxide or halide with moments into a metal.", "r²SCAN can give a metal moments that are too large, or that the real one lacks, and can choose the wrong order."], "caution": "Some of these results are doubtful; see the notes after them.", "values": {"magnetic_order": "ferromagnetic", "kind_of_order_is_decided_in_this_method": false, "net_moment_μB_per_formula_unit": 2.0, "magnetisation_T": 0.09, "site_moments_μB": {"Cu": 0.51, "F": 0.04}, "spin_polarisation_at_fermi_level_percent": 100, "whole_band_gap_of_the_insulating_spin_eV": 2.53, "list_of_orders": [{"order": "spins opposed in 2/3 of the Cu–Cu pairs at 4.01 Å", "energy_meV_per_magnetic_atom": 0.0}, {"order": "parallel spins", "energy_meV_per_magnetic_atom": 0}, {"order": "spins opposed in all of the Cu–Cu pairs at 4.01 Å", "energy_meV_per_magnetic_atom": 0.0}, {"order": "spins opposed in 1/3 of the Cu–Cu pairs at 4.01 Å", "energy_meV_per_magnetic_atom": 0.1}]}, "structure": {"cell": {"a": 8.027}, "sites": [["K", "2a", 0, 0, 0], ["Na", "8c", 0.25, 0.25, 0.25], ["Cu", "6b", 0, 0.5, 0.5], ["F", "24g", 0, 0.1582, 0.3343]], "relaxed_in": "r²SCAN", "starting_structure": "a calculated one from the Alexandria database"}, "ground_state": {"method": "r²SCAN", "program": "dft", "energy_above_hull_meV_per_atom": 52}, "notes_on_the_results": {"notes": ["By their coarse meshes of k-points, the list's energies can be several meV off.", "The magnetic order is undecided, since the lowest states are too close to rank with confidence. One of them has a net moment of 0.7 μB per formula unit, and the values are for another.", "This is the lowest state found from five collinear starts. The list's distances and energies, per Cu, are from rougher runs with fewer k-points, on the structure relaxed from parallel spins. With the full k-points, and relaxed only where that promised a gain, the best other state lies within 0.1 meV per Cu of it. The list leaves out the state without moments, which lies at +288.", "The ground state's Fermi level lies less than 0.1 eV above a gap of about 0.8 eV, with 2 electrons between them for every 20 atoms, and less than 0.1 eV below a gap of about 1.7 eV, with 1 hole between them for every 20 atoms. A functional without exact exchange, or a high symmetry, can spread out a carrier that the real crystal traps. It is a half-metal, with its gap in the minority spin."]}}